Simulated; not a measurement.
{"material": "amorphous SiO₂/largely crystalline HfO₂ with an oxide layer of 50% Mg and 50% Nb, at 10.9×10¹⁴ cations/cm²", "family": "thinner and thicker dipole layers between amorphous silica and largely crystalline hafnia", "design": {"dopant": "Mg", "codopant": "Nb", "share": 50, "cations": 12}, "added_cations_1e14_per_cm2": {"Mg": 5.44, "Nb": 5.44}, "method": "Learned potentials made this structure. NEP89 quenched the two films, and PET-MAD relaxed them, and then, with every mass set to 25 u, melted the middle of the stack at 5000 K, held it at 3200 K for 4.5 ps, cooled it to 1400 K in 9 ps and then to 100 K, and relaxed it. r²SCAN at 500 eV (PAW, Γ point, dipole correction) then relaxed it for up to 12 steps, towards 0.12 eV/Å. Atoms tagged 0 stayed where the potentials put them, and those tagged 2 moved as one body. The undoped stacks' and crystalline oxides' values were calculated beforehand in the DFT code, with the same PAW files. A threshold shift is the vacuum step of a blank, which is the same stack with a layer of HfO₂, less this stack's. The blank's layer has as many cations as this one. What HSE06 adds to the blank is taken from a blank with eight. No cell was tested for whether bonds still join the silica to the hafnia.", "check_against_measurements": "At this dose the method failed its check. With La, Al and Y, mean shifts from the blank were 0.37 V off, where predicting no shift gives 0.29, though the three came out in the measured order. From the stack with no layer, which wasn't the check's zero, they were 0.20 V off. The measured values were interpolated or scaled from other doses, and the other elements and quantities are unchecked at this one. Measured with Mg alone, in other stacks: −0.2 V (Ritzenthaler et al., ICICDT 2015) and −0.5 V (Sato et al., VLSI Symposium 2008), both at unknown doses. No measured shift was compared for Nb.", "limits": "There is no silicon channel, gate metal or fixed charge, and the layer was put at the interface by hand. The potentials have no explicit long-range electrostatics. PET-MAD's energies favour large dipoles more than r²SCAN's do, so it probably exaggerates differences between layers. The slab's free faces can set its gap. The melt's height is fixed by an assumed volume for each oxide, which the added thickness mostly repeats.", "note": "This is one small glass. Its step scatters from glass to glass by 0.6 to 1.2 V, depending on the layer, so only the mean of many is a prediction. A state's shares are as the DFT code divides it among the atoms, and another division would give other shares.", "zero_of_the_shifts": "The blank only adds HfO₂ to HfO₂, which should shift nothing, yet its vacuum step lies 0.41 ± 0.05 V from that of the stack with no layer, for an unknown cause. So the zero of these shifts is unsure by about that much, and those from the blank were mostly more negative than the measured ones. This layer's mean shift is negative from the blank and positive from the stack with no layer, so the calculation doesn't show which way it moves a threshold.", "threshold_shift_of_all_cells_V": {"mean": -0.16, "standard_error": 0.075, "cells": 128, "mean_from_the_stack_with_no_layer": 0.25}, "r2SCAN": {"vacuum_step_hafnia_less_silica_eV": -2.74, "slab_gap_eV": 2.104, "highest_filled_state_shares": {"O": 0.95, "Si": 0.05, "Hf": 0.0, "Nb": 0.0, "Mg": 0.0}, "lowest_empty_state_shares": {"O": 0.36, "Si": 0.0, "Hf": 0.04, "Nb": 0.59, "Mg": 0.01}, "threshold_shift_V": 0.695, "largest_force_left_eV_per_angstrom": 0.116, "dopants": {"Mg": {"effective_coordination_number": 4.5, "oxygen_bond_angstrom": 2.021, "share_of_its_oxygens_on_Si": 0.5, "share_of_its_oxygens_on_Hf": 0.27}, "Nb": {"effective_coordination_number": 4.35, "oxygen_bond_angstrom": 1.911, "share_of_its_oxygens_on_Si": 0.41, "share_of_its_oxygens_on_Hf": 0.26}}, "Si_O_Si_bridges": 40, "oxygens_on_one_Si": 16, "O_O_bonds": 0}, "structure_from_the_learned_potentials": {"cell_angstrom": [10.5, 10.5, 30.0], "elements": "O O O O Si O O Si O O O Si O O Si O O Si O O O O O O O O O O Si O Si O Si O O Si O Si O O O O Si O Si O O Si O O Si Si Si O O Si O O O O O Si Si O Si Si O Si Si Si O O O O O O O O O O Hf Hf Hf Hf Hf O Hf O O Hf Hf O O O O O O O O Hf O O O Hf Hf O Hf O O Hf Hf O Hf O O Hf O O O O O O Hf O O Hf Hf Hf O O Hf Hf Hf O Hf O O O O O O O O O Nb Nb O O Mg Mg Nb O O O O O O O O Nb O O O O Mg O O Mg Mg O O O O Nb O Mg Nb", "tags": "010000101011000010001100101101100111011101101010101010001111111000110110212121212221211122121222221122121221111222212111122112112111222211111221111111111111111111111111111111111", "positions_angstrom": [[1.927, 1.31, 7.631], [4.793, 7.86, 9.438], [3.949, 4.829, 5.86], [0.362, 1.265, 5.51], [1.901, 1.433, 5.998], [4.692, 8.739, 5.376], [8.257, 5.74, 15.48], [2.369, 4.428, 5.99], [9.846, 3.585, 15.846], [0.579, 6.617, 7.434], [10.158, 7.636, 9.956], [5.303, 5.066, 11.809], [9.398, 4.539, 7.211], [5.057, 4.369, 8.061], [8.849, 8.543, 6.056], [2.846, 0.21, 5.484], [3.79, 8.409, 11.826], [0.757, 1.27, 8.748], [10.086, 7.746, 5.334], [2.122, 8.178, 5.855], [3.282, 1.023, 16.596], [7.286, 9.64, 12.296], [7.41, 8.107, 5.423], [7.438, 3.297, 8.436], [5.162, 2.429, 9.64], [5.612, 6.641, 6.67], [2.278, 7.185, 9.848], [1.004, 6.118, 11.762], [5.364, 5.053, 6.63], [10.252, 5.364, 13.851], [3.052, 3.512, 13.415], [6.166, 9.104, 7.494], [8.04, 3.655, 6.959], [2.323, 4.931, 13.876], [0.314, 5.189, 9.539], [9.731, 8.87, 8.971], [9.86, 1.13, 7.943], [9.787, 5.176, 15.401], [5.055, 1.066, 11.99], [0.826, 1.965, 10.121], [2.357, 2.89, 5.436], [9.34, 0.408, 12.026], [8.11, 10.384, 11.079], [6.804, 4.389, 6.149], [1.144, 5.988, 13.318], [1.598, 4.3, 7.446], [0.802, 1.45, 16.447], [5.981, 8.136, 6.186], [7.257, 1.169, 10.561], [1.528, 5.65, 5.235], [5.63, 1.172, 10.504], [9.491, 1.085, 6.356], [6.031, 3.699, 9.18], [8.904, 10.156, 5.904], [3.611, 9.394, 7.682], [0.962, 7.053, 5.916], [4.468, 3.828, 12.54], [0.509, 9.877, 8.919], [8.475, 9.522, 9.796], [1.64, 10.104, 12.188], [6.255, 4.538, 10.589], [10.03, 1.979, 15.595], [3.717, 7.401, 10.559], [8.875, 8.168, 7.63], [4.966, 9.235, 8.573], [0.256, 5.11, 7.949], [4.159, 5.96, 11.156], [0.821, 6.579, 10.236], [3.306, 9.262, 6.082], [1.877, 0.231, 16.289], [5.165, 10.349, 9.696], [8.444, 2.309, 6.136], [2.571, 6.543, 24.703], [2.529, 0.222, 21.071], [2.566, 1.294, 24.706], [6.379, 7.227, 16.496], [6.068, 8.983, 24.761], [6.411, 3.72, 14.659], [4.316, 1.333, 22.751], [6.061, 8.001, 20.91], [9.569, 5.172, 23.231], [4.319, 2.586, 24.336], [0.82, 7.835, 24.333], [9.58, 4.162, 19.475], [7.817, 7.836, 24.333], [0.726, 0.175, 19.243], [0.864, 6.778, 20.636], [9.524, 0.19, 21.105], [7.818, 1.336, 22.751], [0.819, 2.585, 24.334], [0.789, 1.6, 20.653], [2.569, 8.984, 24.765], [9.543, 7.934, 20.862], [0.82, 4.057, 22.945], [0.815, 1.334, 22.749], [2.569, 3.735, 24.763], [9.567, 6.54, 24.703], [7.816, 6.585, 22.748], [2.862, 6.891, 17.126], [2.44, 9.525, 19.34], [6.067, 6.542, 24.703], [9.569, 3.731, 24.756], [4.807, 7.924, 18.706], [2.571, 10.422, 23.236], [9.573, 9.344, 19.415], [6.068, 1.293, 24.706], [6.068, 5.172, 23.232], [2.591, 2.713, 20.761], [9.584, 5.43, 21.093], [7.801, 6.814, 20.626], [4.303, 1.549, 20.586], [7.818, 9.309, 22.945], [6.069, 10.422, 23.236], [9.569, 8.98, 24.757], [6.069, 3.734, 24.76], [7.825, 1.592, 20.667], [4.316, 6.583, 22.746], [0.797, 8.138, 19.11], [6.073, 5.413, 20.987], [6.053, 2.698, 20.678], [4.271, 5.475, 19.106], [4.318, 4.056, 22.946], [4.318, 7.834, 24.333], [7.889, 0.259, 19.147], [4.296, 0.014, 19.206], [7.819, 2.586, 24.334], [6.116, 9.444, 19.403], [6.18, 4.171, 19.214], [4.319, 9.307, 22.947], [2.567, 5.44, 21.038], [2.456, 4.131, 19.263], [4.379, 6.816, 20.656], [9.57, 10.422, 23.234], [0.822, 9.308, 22.947], [2.569, 5.171, 23.233], [7.818, 4.058, 22.944], [6.099, 0.202, 21.067], [7.901, 2.896, 18.866], [9.517, 2.756, 20.924], [7.883, 5.408, 19.142], [7.755, 8.184, 19.022], [9.569, 1.29, 24.706], [0.818, 6.583, 22.749], [0.76, 5.436, 19.132], [8.476, 0.28, 13.862], [4.654, 6.479, 17.35], [6.139, 5.817, 13.02], [4.257, 2.859, 18.856], [0.902, 7.728, 17.135], [7.492, 1.33, 17.444], [4.144, 2.655, 16.732], [0.388, 5.997, 16.255], [1.692, 7.358, 13.973], [5.841, 2.107, 16.865], [2.72, 7.979, 20.651], [5.727, 4.759, 17.265], [8.135, 9.115, 14.865], [6.639, 9.857, 17.245], [1.99, 9.491, 17.32], [2.484, 9.152, 13.416], [1.547, 10.01, 14.904], [4.524, 5.914, 15.408], [7.047, 1.26, 13.915], [0.73, 2.96, 19.071], [0.747, 1.374, 11.973], [9.524, 8.734, 17.292], [2.05, 2.535, 12.781], [5.444, 2.256, 13.542], [2.369, 5.498, 15.83], [10.056, 1.541, 14.022], [4.103, 9.77, 13.988], [3.846, 2.932, 14.765], [2.798, 4.076, 17.17], [6.366, 5.436, 14.927], [8.739, 1.083, 16.011], [5.284, 9.634, 12.455], [7.749, 8.566, 16.612]]}, "structure_after_r2SCAN": {"cell_angstrom": [10.5, 10.5, 30.0], "elements": "O O O O Si O O Si O O O Si O O Si O O Si O O O O O O O O O O Si O Si O Si O O Si O Si O O O O Si O Si O O Si O O Si Si Si O O Si O O O O O Si Si O Si Si O Si Si Si O O O O O O O O O O Hf Hf Hf Hf Hf O Hf O O Hf Hf O O O O O O O O Hf O O O Hf Hf O Hf O O Hf Hf O Hf O O Hf O O O O O O Hf O O Hf Hf Hf O O Hf Hf Hf O Hf O O O O O O O O O Nb Nb O O Mg Mg Nb O O O O O O O O Nb O O O O Mg O O Mg Mg O O O O Nb O Mg Nb", "tags": "010000101011000010001100101101100111011101101010101010001111111000110110212121212221211122121222221122121221111222212111122112112111222211111221111111111111111111111111111111111", "positions_angstrom": [[1.927, 1.31, 7.631], [4.8, 7.85, 9.423], [3.949, 4.829, 5.86], [0.362, 1.265, 5.51], [1.901, 1.433, 5.998], [4.692, 8.739, 5.376], [8.265, 5.754, 15.438], [2.369, 4.428, 5.99], [9.794, 3.53, 15.78], [0.579, 6.617, 7.434], [10.157, 7.654, 9.958], [5.286, 5.052, 11.752], [9.398, 4.539, 7.211], [5.057, 4.369, 8.061], [8.849, 8.543, 6.056], [2.846, 0.21, 5.484], [3.757, 8.35, 11.799], [0.757, 1.27, 8.748], [10.086, 7.746, 5.334], [2.122, 8.178, 5.855], [3.286, 0.989, 16.523], [7.282, 9.624, 12.263], [7.41, 8.107, 5.423], [7.438, 3.297, 8.436], [5.16, 2.414, 9.619], [5.612, 6.641, 6.67], [2.274, 7.164, 9.781], [1.02, 6.174, 11.745], [5.364, 5.053, 6.63], [10.258, 5.321, 13.803], [3.069, 3.469, 13.357], [6.166, 9.104, 7.494], [8.04, 3.655, 6.959], [2.322, 4.879, 13.82], [0.302, 5.194, 9.54], [9.728, 8.879, 8.959], [9.86, 1.13, 7.943], [9.773, 5.126, 15.345], [5.065, 1.059, 11.983], [0.835, 1.964, 10.121], [2.357, 2.89, 5.436], [9.348, 0.366, 11.984], [8.102, 10.374, 11.045], [6.804, 4.389, 6.149], [1.153, 5.962, 13.289], [1.598, 4.3, 7.446], [0.808, 1.422, 16.387], [5.981, 8.136, 6.186], [7.259, 1.176, 10.561], [1.528, 5.65, 5.235], [5.633, 1.168, 10.493], [9.491, 1.085, 6.356], [6.03, 3.686, 9.161], [8.904, 10.156, 5.904], [3.611, 9.394, 7.682], [0.962, 7.053, 5.916], [4.475, 3.809, 12.493], [0.503, 9.892, 8.938], [8.452, 9.518, 9.763], [1.644, 10.056, 12.168], [6.265, 4.52, 10.569], [10.029, 1.925, 15.525], [3.704, 7.37, 10.509], [8.875, 8.168, 7.63], [4.966, 9.235, 8.573], [0.256, 5.11, 7.949], [4.131, 5.92, 11.092], [0.816, 6.591, 10.207], [3.306, 9.262, 6.082], [1.882, 0.198, 16.224], [5.177, 10.324, 9.719], [8.444, 2.309, 6.136], [2.571, 6.411, 24.621], [2.53, 0.08, 20.992], [2.567, 1.162, 24.624], [6.333, 7.094, 16.44], [6.068, 8.851, 24.68], [6.461, 3.712, 14.593], [4.316, 1.201, 22.67], [6.07, 7.874, 20.842], [9.569, 5.04, 23.15], [4.319, 2.454, 24.254], [0.82, 7.703, 24.252], [9.583, 4.021, 19.403], [7.818, 7.704, 24.252], [0.725, 0.042, 19.18], [0.869, 6.648, 20.543], [9.519, 0.054, 21.029], [7.818, 1.204, 22.669], [0.819, 2.453, 24.253], [0.791, 1.466, 20.578], [2.569, 8.852, 24.684], [9.552, 7.8, 20.77], [0.82, 3.925, 22.864], [0.815, 1.202, 22.668], [2.569, 3.602, 24.682], [9.568, 6.408, 24.622], [7.816, 6.453, 22.667], [2.857, 6.812, 17.062], [2.449, 9.393, 19.261], [6.067, 6.41, 24.622], [9.569, 3.599, 24.675], [4.799, 7.79, 18.652], [2.571, 10.29, 23.155], [9.58, 9.208, 19.32], [6.068, 1.161, 24.624], [6.069, 5.04, 23.151], [2.599, 2.572, 20.695], [9.582, 5.296, 21.014], [7.806, 6.682, 20.54], [4.31, 1.415, 20.502], [7.818, 9.176, 22.864], [6.069, 10.29, 23.154], [9.569, 8.848, 24.675], [6.069, 3.602, 24.679], [7.83, 1.448, 20.584], [4.317, 6.451, 22.665], [0.81, 8.007, 19.009], [6.073, 5.283, 20.912], [6.056, 2.563, 20.615], [4.261, 5.351, 19.054], [4.318, 3.924, 22.864], [4.318, 7.702, 24.252], [7.899, 0.115, 19.064], [4.304, -0.119, 19.134], [7.819, 2.454, 24.252], [6.12, 9.299, 19.315], [6.182, 4.031, 19.151], [4.319, 9.174, 22.865], [2.566, 5.305, 20.97], [2.46, 4.0, 19.207], [4.385, 6.697, 20.58], [9.57, 10.29, 23.152], [0.823, 9.176, 22.865], [2.569, 5.039, 23.152], [7.818, 3.926, 22.863], [6.113, 0.064, 20.984], [7.897, 2.754, 18.806], [9.515, 2.623, 20.855], [7.88, 5.269, 19.068], [7.759, 8.034, 18.942], [9.569, 1.158, 24.625], [0.818, 6.451, 22.667], [0.763, 5.297, 19.068], [8.485, 0.216, 13.807], [4.63, 6.337, 17.278], [6.11, 5.823, 12.959], [4.266, 2.732, 18.799], [0.91, 7.688, 16.999], [7.505, 1.189, 17.362], [4.193, 2.601, 16.655], [0.384, 5.909, 16.219], [1.696, 7.307, 14.006], [5.862, 1.977, 16.785], [2.714, 7.843, 20.577], [5.685, 4.607, 17.212], [8.116, 9.025, 14.807], [6.652, 9.707, 17.166], [1.998, 9.45, 17.255], [2.497, 9.095, 13.381], [1.533, 9.969, 14.851], [4.506, 5.794, 15.35], [7.093, 1.24, 13.87], [0.736, 2.823, 19.013], [0.753, 1.325, 11.948], [9.526, 8.634, 17.211], [2.07, 2.47, 12.764], [5.499, 2.251, 13.497], [2.34, 5.397, 15.787], [10.062, 1.51, 13.953], [4.114, 9.702, 13.965], [3.882, 2.908, 14.71], [2.826, 4.004, 17.131], [6.369, 5.428, 14.838], [8.77, 0.985, 15.944], [5.264, 9.609, 12.402], [7.755, 8.416, 16.521]]}, "run_times": ["melt and quench of 2 cells with the learned potential PET-MAD, 64 runs (177 atoms): 2,523 to 6,088 s each on 4 vCPUs (AMD EPYC, Intel Xeon).", "r²SCAN relaxation, 128 runs (177 atoms): 108 to 919 s each on 16 vCPUs (AMD EPYC, Intel Xeon).", "HSE06 single point, 4 runs (177 atoms): 481 to 632 s each on 16 vCPUs (AMD EPYC)."]}